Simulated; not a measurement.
{"formula": "Mg2Ga4Ge", "space_group": "I4/mmm", "property": "plasma frequency and Fermi velocity", "method": {"name": "r²SCAN", "program": "The DFT code and BoltzTraP2 26.3.1", "known_error": "In our tests on 28 metals, its plasma frequencies missed the measured ones by 13% in the median and were mostly too high, most of all in the magnets Fe and FeSn, at 1.7 and 2.6 times the measured."}, "notes": ["BoltzTraP2 interpolated the bands from 511 irreducible k-points. The sums over the Fermi surface are at 300 K, without spin–orbit coupling. The plasma frequency is Drude's, unscreened. All electrons are taken to have one mean free path λ, which isn't calculated. Correlations that make electrons heavier are left out."], "structure": {"cell": {"a": 8.736, "c": 6.91}, "sites": [["Mg", "8h", 0.2023, 0.2023, 0], ["Ga", "16n", 0, 0.3015, 0.3154], ["Ge", "4e", 0, 0, 0.2057]], "relaxed_in": "r²SCAN", "starting_structure": "a calculated one, made by putting other elements into a structure from the Materials Project or the Crystallography Open Database and relaxing it with the learned potential PET-OMat"}, "values": {"plasma_frequency_eV": 4.88, "rms_fermi_velocity_1e5_m_per_s": 8.97, "resistivity_times_mean_free_path_1e-16_ohm_m2": 20.4, "lowest_plasma_frequency_eV": 2.93, "highest_plasma_frequency_eV": 5.6, "resistivity_times_mean_free_path_along_best_axis_1e-16_ohm_m2": 16.2, "resistivity_times_mean_free_path_along_worst_axis_1e-16_ohm_m2": 42.4}, "ground_state": {"method": "r²SCAN", "program": "dft", "energy_above_hull_meV_per_atom": 56, "magnetic_order": "none"}, "notes_on_the_results": {"notes": ["The plasma frequency is 5.60 eV in the ab plane and 2.93 along c, with a root mean square of 4.88. On their own k-mesh, these sums have 0.21 states per eV and atom at the Fermi level.", "The resistivity times λ is 16.2 × 10⁻¹⁶ Ω m² in the ab plane and 42.4 along c, with a harmonic mean of 20.4."]}, "run_times": {"this_property": ["r²SCAN single point with band energies, 7 runs (14 atoms, 192 k-points): from 9 s (bands at 84 k-points) to 35 s (bands at 320 k-points) on 16 vCPUs (AMD EPYC), summing to 2.6 min.", "BoltzTraP2, band interpolation and Boltzmann transport, 4 runs (14 atoms, 6 bands): from 7 s (40 irreducible k-points) to 13 s (511 irreducible k-points) on 4 vCPUs (Intel Xeon), summing to 40 s.", "Together these used 45 vCPU-minutes."]}}